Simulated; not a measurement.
{"formula": "CeMg12", "space_group": "I4/mmm", "property": "Raman spectrum", "method": {"name": "harmonic modes at Γ, from force constants by displacements in r²SCAN", "program": "The DFT code, with our own scripts for the modes and their symmetries", "known_error": "In our tests on 8 metals, half of 23 measured Raman lines were met within 2.1%, but three were 13 to 15% off."}, "notes": ["The lines' areas aren't calculated.", "The magnetic order has less symmetry than the atoms, and the modes are averaged over its domains, so any splitting that it causes is left out.", "Scattering by magnons is left out.", "The k-points can move a metal's low modes far: in our tests a denser mesh raised one by half in one metal, and made a large imaginary one real in another.", "The remaining notes are on the crystal's structure and ground state.", "r²SCAN leaves the 4f electron of trivalent Ce at the Fermi level, which can make an insulator a metal. A partly filled 4f shell has several states in r²SCAN, and a calculation can end in one that is up to 0.1 eV per atom above the lowest.", "r²SCAN can give a metal moments that are too large, or that the real one lacks, and can choose the wrong order."], "caution": "Some of these results are doubtful; see the notes after them.", "values": {"lines_allowed_by_symmetry": 8, "strongest_line_cm-1": null, "strongest_line_percent_of_area": null, "strongest_line_efficiency_1e-9_per_cm_per_sr": null, "total_efficiency_1e-9_per_cm_per_sr": null, "lines": [{"frequency_cm-1": 110, "symmetry": "B1g", "kinetic_energy_and_motion": "Mg 100%"}, {"frequency_cm-1": 120, "symmetry": "Eg", "kinetic_energy_and_motion": "Mg 100%"}, {"frequency_cm-1": 188, "symmetry": "B2g", "kinetic_energy_and_motion": "Mg 100%"}, {"frequency_cm-1": 188, "symmetry": "A1g", "kinetic_energy_and_motion": "Mg 100%"}, {"frequency_cm-1": 191, "symmetry": "Eg", "kinetic_energy_and_motion": "Mg 100%"}, {"frequency_cm-1": 220, "symmetry": "A1g", "kinetic_energy_and_motion": "Mg 100%"}, {"frequency_cm-1": 222, "symmetry": "B1g", "kinetic_energy_and_motion": "Mg 100%"}, {"frequency_cm-1": 267, "symmetry": "B2g", "kinetic_energy_and_motion": "Mg 100%"}], "optical_modes_by_where_symmetry_allows_them": {"Raman": "2A1g + 2B1g + 2B2g + 2Eg", "infrared": "4A2u + 7Eu", "neither Raman nor infrared": "A1u + 2A2g + 2B1u + 3B2u"}}, "structure": {"cell": {"a": 10.303, "c": 5.894}, "sites": [["Ce", "2a", 0, 0, 0], ["Mg", "8f", 0.25, 0.25, 0.25], ["Mg", "8i", 0.3524, 0, 0], ["Mg", "8j", 0.2862, 0.5, 0]], "relaxed_in": "r²SCAN", "starting_structure": "a calculated one from the Materials Project"}, "ground_state": {"method": "r²SCAN", "program": "dft", "energy_above_hull_meV_per_atom": 0, "magnetic_order": "antiferromagnetic", "kind_of_order_is_decided_in_this_method": false}, "notes_on_the_results": {"notes": ["In r²SCAN the crystal has no gap, so any laser would be in resonance.", "Its stability wasn't tested further by a spectrum from frozen waves.", "The remaining notes are on the crystal's structure and ground state.", "The magnetic order is undecided, since the lowest states are too close to rank with confidence."]}, "run_times": {"this_property": ["r²SCAN finite-difference Γ-point phonons with their ground state, with its SCF unconverged (26 atoms, 180 k-points, spin-polarised): 6.4 min on 16 vCPUs (Intel Xeon).", "r²SCAN finite-difference Γ-point phonons with their ground state (26 atoms, 180 k-points, spin-polarised): 2.2 h on 16 vCPUs (Intel Xeon).", "Together these used 37 vCPU-hours."]}}